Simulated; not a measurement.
{"formula": "Tl3AsSe3", "space_group": "R3m", "property": "cell", "units": {"volume": "Å³ per atom", "a": "Å", "c": "Å"}, "notes": ["A calculated cell leaves out zero-point and thermal expansion, unless its method names them.", "The starting structure is a calculated one from the Materials Project, with 7 atoms in the primitive cell.", "A method without structure_from relaxed the crystal itself. Its time sums all of its runs on this crystal, with any search of magnetic orders. A method with structure_from starts from that ground state, whose runs its time leaves out, and so does one with relaxed_again_from, which then relaxes the crystal by its own method. Runs on elements and free atoms, which many crystals share, are mostly left out too. Machines differ, so like runs' times can differ severalfold. K-points are counted before symmetry."], "caution": "Some of these results are doubtful; see the notes after them.", "calculated": {"the local density approximation": [{"method": "LDA", "program": "our DFT code", "values": {"volume": 26.43, "a": 9.562, "c": 7.008}, "vCPU_hours": 0.18, "longest_run": "Our DFT code, LDA relaxation (7 atoms, 208 k-points, 7 steps): 66 s on 4 vCPUs (Intel Xeon)"}], "GGAs": [{"method": "AM05", "program": "VASP 6.6.1", "values": {"volume": 29.03, "a": 9.945, "c": 7.117}}, {"method": "BLYP", "program": "our DFT code", "caution": "Some of these results are doubtful; see the notes after them.", "values": {"volume": 40.6, "a": 10.609, "c": 8.747}, "vCPU_hours": 0.18, "longest_run": "Our DFT code, BLYP relaxation (7 atoms, 100 k-points, 23 steps): 1.7 min on 4 vCPUs (AMD EPYC)"}, {"method": "PBE", "program": "VASP 6.6.1", "values": {"volume": 31.43, "a": 10.249, "c": 7.255}}, {"method": "PBE", "program": "our DFT code", "values": {"volume": 31.45, "a": 10.237, "c": 7.279}, "vCPU_hours": 0.23, "longest_run": "Our DFT code, PBE relaxation (7 atoms, 6×6×6 k-mesh, 6 steps): 83 s on 4 vCPUs (Intel Xeon)"}, {"method": "PBEsol", "program": "our DFT code", "values": {"volume": 27.83, "a": 9.778, "c": 7.058}, "vCPU_hours": 0.12, "longest_run": "Our DFT code, PBEsol relaxation (7 atoms, 6×6×6 k-mesh, 6 steps): 30 s on 4 vCPUs (AMD EPYC)"}, {"method": "PBEsol", "program": "VASP 6.6.1", "values": {"volume": 27.84, "a": 9.778, "c": 7.06}}, {"method": "revPBE", "program": "our DFT code", "caution": "Some of these results are doubtful; see the notes after them.", "values": {"volume": 36.77, "a": 10.592, "c": 7.948}, "vCPU_hours": 0.25, "longest_run": "Our DFT code, revPBE relaxation (7 atoms, 100 k-points, 17 steps): 2.3 min on 4 vCPUs (Intel Xeon)"}, {"method": "RPBE", "program": "our DFT code", "caution": "Some of these results are doubtful; see the notes after them.", "values": {"volume": 41.13, "a": 10.716, "c": 8.684}, "vCPU_hours": 0.3, "longest_run": "Our DFT code, RPBE relaxation (7 atoms, 100 k-points, 26 steps): 3.6 min on 4 vCPUs (Intel Xeon)"}], "GGAs with dispersion forces": [{"method": "BEEF-vdW", "program": "VASP 6.6.1", "values": {"volume": 32.78, "a": 10.419, "c": 7.322}}, {"method": "optB86b-vdW", "program": "VASP 6.6.1", "values": {"volume": 28.97, "a": 9.938, "c": 7.112}}, {"method": "optB88-vdW", "program": "VASP 6.6.1", "values": {"volume": 29.95, "a": 10.056, "c": 7.182}}, {"method": "PBE+D3", "program": "our DFT code", "values": {"volume": 28.58, "a": 9.873, "c": 7.11}, "vCPU_hours": 0.16, "longest_run": "Our DFT code, PBE+D3 relaxation (7 atoms, 100 k-points, 10 steps): 69 s on 4 vCPUs (Intel Xeon)"}, {"method": "rev-vdW-DF2", "program": "VASP 6.6.1", "values": {"volume": 29.27, "a": 9.971, "c": 7.139}}, {"method": "revPBE+D3", "program": "our DFT code", "values": {"volume": 28.2, "a": 9.807, "c": 7.112}, "vCPU_hours": 0.14, "longest_run": "Our DFT code, revPBE+D3 relaxation (7 atoms, 6×6×6 k-mesh, 5 steps): 46 s on 4 vCPUs (Intel Xeon)"}, {"method": "rVV10", "program": "VASP 6.6.1", "values": {"volume": 30.27, "a": 10.09, "c": 7.21}}, {"method": "vdW-DF-cx", "program": "VASP 6.6.1", "values": {"volume": 28.09, "a": 9.828, "c": 7.053}}, {"method": "vdW-DF2", "program": "VASP 6.6.1", "values": {"volume": 34.67, "a": 10.595, "c": 7.489}}, {"method": "vdW-DF3-opt2", "program": "VASP 6.6.1", "values": {"volume": 28.9, "a": 9.922, "c": 7.119}}], "meta-GGAs": [{"method": "LAK", "program": "VASP 6.6.1", "values": {"volume": 33.26, "a": 10.46, "c": 7.371}}, {"method": "MS2", "program": "VASP 6.6.1", "values": {"volume": 28.69, "a": 9.887, "c": 7.117}}, {"method": "OFR2", "program": "VASP 6.6.1", "values": {"volume": 28.49, "a": 9.876, "c": 7.083}}, {"method": "revTPSS", "program": "VASP 6.6.1", "values": {"volume": 28.61, "a": 9.923, "c": 7.046}}, {"method": "r²SCAN", "program": "our DFT code", "values": {"volume": 30.14, "a": 10.074, "c": 7.203}, "vCPU_hours": 0.17, "longest_run": "Our DFT code, r²SCAN relaxation (7 atoms, 6×6×6 k-mesh, 7 steps): 61 s on 4 vCPUs (AMD EPYC)"}, {"method": "r²SCAN", "program": "VASP 6.6.1", "values": {"volume": 30.12, "a": 10.077, "c": 7.193}}, {"method": "r²SCAN", "program": "ABINIT 10.8.3", "values": {"volume": 30.14, "a": 10.081, "c": 7.191}}, {"method": "r²SCAN+D3", "program": "our DFT code", "values": {"volume": 28.99, "a": 9.927, "c": 7.133}, "vCPU_hours": 0.32, "longest_run": "Our DFT code, r²SCAN+D3 relaxation (7 atoms, 6×6×6 k-mesh, 5 steps): 75 s on 4 vCPUs (Intel Xeon)"}, {"method": "r²SCAN+rVV10", "program": "our DFT code", "values": {"volume": 28.76, "a": 9.901, "c": 7.114}, "vCPU_hours": 0.4, "longest_run": "Our DFT code, r²SCAN+rVV10 relaxation (7 atoms, 100 k-points, 9 steps): 2.4 min on 4 vCPUs (Intel Xeon)"}, {"method": "r²SCAN-L", "program": "VASP 6.6.1", "values": {"volume": 30.47, "a": 10.151, "c": 7.17}}, {"method": "SCAN", "program": "VASP 6.6.1", "values": {"volume": 29.79, "a": 10.018, "c": 7.198}}], "hybrid functionals": [{"method": "B3LYP", "program": "our DFT code", "caution": "Some of these results are doubtful; see the notes after them.", "values": {"volume": 36.67, "a": 10.659, "c": 7.828}, "vCPU_hours": 1.8, "longest_run": "Our DFT code, B3LYP relaxation (7 atoms, 3×3×3 k-mesh, 15 steps): 3.0 min on 16 vCPUs (AMD EPYC)"}, {"method": "HSE06", "program": "our DFT code", "values": {"volume": 30.86, "a": 10.165, "c": 7.243}, "vCPU_hours": 3.7, "longest_run": "Our DFT code, HSE06 single point with band energies (7 atoms, 80 k-points, bands at 4 k-points): 8.6 min on 16 vCPUs (AMD EPYC)"}, {"method": "HSE06", "program": "VASP 6.6.1", "values": {"volume": 30.89, "a": 10.129, "c": 7.302}}, {"method": "HSE06+D3", "program": "our DFT code", "values": {"volume": 27.42, "a": 9.728, "c": 7.024}, "vCPU_hours": 2.2, "longest_run": "Our DFT code, HSE06 single point (7 atoms, 100 k-points): 4.5 min on 16 vCPUs (AMD EPYC)"}, {"method": "HSEsol", "program": "our DFT code", "values": {"volume": 28.37, "a": 9.882, "c": 7.045}, "vCPU_hours": 2.6, "longest_run": "Our DFT code, HSEsol single point with band energies (7 atoms, 100 k-points, bands at 1 k-point): 4.9 min on 16 vCPUs (AMD EPYC)"}, {"method": "PBE0", "program": "our DFT code", "values": {"volume": 30.75, "a": 10.152, "c": 7.235}, "vCPU_hours": 2.4, "longest_run": "Our DFT code, PBE0 single point with band energies (7 atoms, 80 k-points, bands at 3 k-points): 5.8 min on 16 vCPUs (AMD EPYC)"}, {"method": "r²SCAN0", "program": "our DFT code", "values": {"volume": 30.16, "a": 10.046, "c": 7.248}, "vCPU_hours": 1.3, "longest_run": "Our DFT code, r²SCAN relaxation (7 atoms, 6×6×6 k-mesh, 12 steps): 3.1 min on 4 vCPUs (Intel Xeon)"}, {"method": "r²SCANh", "program": "our DFT code", "values": {"volume": 30.16, "a": 10.059, "c": 7.227}, "vCPU_hours": 2.9, "longest_run": "Our DFT code, r²SCANh single point with band energies (7 atoms, 80 k-points, bands at 3 k-points): 6.7 min on 16 vCPUs (AMD EPYC)"}]}, "notes_on_the_results": {"notes_on_several_methods": [{"methods": ["BLYP", "revPBE", "RPBE", "B3LYP"], "note": "Its relaxation moved far from the starting structure, so its bonding may differ from the real crystal's."}]}}